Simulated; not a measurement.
{"material": "amorphous Ti₀.₉Dy₀.₁O₁.₉₅ on GaN", "family": "amorphous insulators on GaN and silicon carbide", "design": {"channel": "GaN", "host": "Ti", "guest": "Dy", "share": 0.1, "nitrogen": 0}, "what": "band alignment of amorphous Ti₀.₉Dy₀.₁O₁.₉₅ on GaN(0001)", "method": "The line-up is the mean of 10 stacks in r²SCAN, and the insulator's edges are the median of 6 vibrating cells in dielectric-dependent PBE0. All were quenched with the learned potential PET-MAD. The channel's edges are HSE06's, with spin–orbit coupling. The code is our DFT code, but for the channel's lattice and spin–orbit shift and the permittivity, which are VASP's. The interfaces are abrupt, with no interlayer. A stack has a gap if r²SCAN gives it over 0.3 eV at its one k-point. The others are averaged in, and the barriers are unsound if they are the majority. VASP is version 6.6.1, in our patched build r9 for the channel, and our patched build r10 for the permittivity. Stacks and cells of the glass are tested by their structures, with limits of our own, and those that fail are left out of the means. A stack fails if no chain of bonds leads through its insulator, if it holds a molecule of N₂, or if it partly crystallised. A cell of the glass fails for either of the last two reasons, and also counts as partly crystallised if neighbouring cations' bond-order vectors q₆ overlap by over 0.5 on average. One with a bond between two anions is also run in r²SCAN on 2×2×2 k-points, and fails unless it has a gap of at least 0.5 eV there. Any that fail several tests are counted under only one. The method's own check against measurements was made without these tests. In 6 of the 6 cells of the glass that count, the conduction edge passes over a different number of empty levels in the snapshot than at rest, so its shift with the vibrations is partly a change of level. PET-MAD gives forces in two ways, as the gradient of its energy and by a quicker direct prediction, which needn't agree with it. The glass alone was quenched with the gradient. The stacks, and the glasses in the method's own check against measurements, were quenched with the direct forces. On average, the middles of the stacks' films are 89% as dense as the glass. The optical permittivity is from r²SCAN in VASP.", "check_against_measurements": {"summary": "Barriers for holes were compared with 18 photoemission values from three groups, mostly of simple oxides on GaN. A change of insulator within one group's values was 0.63 eV off, against 1.03 eV for predicting no change, but among the metal oxides alone it was hardly better than predicting no change. Barriers for electrons failed the same check (1.6 eV off, no better than no change), and oxynitrides, the interface's own dipole and the other properties are unchecked.", "properties": {"barrier for holes": {"bar": "missed, with an error in a change of 0.63 eV, where 0.5 was allowed and predicting no change gives 1.03", "least_change_taken_as_resolved": "0.65 eV"}}, "failed": {"barrier for electrons": "an error in a change of 1.63 eV, against a bar of 0.50 and 1.60 for predicting no change"}}, "known_limit": "Against 12 measured cases on GaN and SiC, ten of this method's conduction edges were within about 0.8 eV, as often high as low. MgO's was about 3 eV too low, and that of an oxide of Al and Ti 1.5 eV too high. So a change in the barrier for electrons between insulators was no better than predicting none. Where our DFT code holds a lanthanide's 4f shell in the core, it uses pslibrary's PAW files with an added f projector. That projector was set by agreement with VASP, so a repeat in VASP isn't wholly independent.", "caveats": ["The learned potential treated Dy as Y. DFT has Dy with its 4f shell in the core, so the edges leave out any 4f levels.", "By our own rule, a cell is partly crystallised if its cations' strongest Bragg peak is over half a perfect crystal's. Glassy ones have 0.15 to 0.4 of it, and some lie between.", "The hybrid's gaps of these glasses can miss those of real films by about 2 eV either way. Silica's is 9.9 eV against a measured 8.9 (Afanas'ev and Stesmans, 2000), and MgO's barriers on GaN are 2.3 eV for holes and 0.1 for electrons, against a measured 1.2 and 2.8 (Supardan and colleagues, 2019)."], "against_photoemission": "This very pair wasn't compared. In the check's TiO₂ on GaN, the insulator's conduction edge over the channel's valence edge is 0.53 eV above one group's measured value, and the barrier for holes is 0.34 eV above one group's measured value. This design may miss by another amount.", "percent_of_stacks_with_a_gap": 100.0, "channel_gap_ev": 3.154, "values": {"electron_barrier_ev": 0.611, "hole_barrier_ev": 0.839, "insulator_gap_ev": 4.604, "density_g_cm3": 3.939, "optical_permittivity": 4.611}, "standard_errors_of_sampling": {"electron_barrier_ev": 0.096, "hole_barrier_ev": 0.079, "insulator_gap_ev": 0.074, "density_g_cm3": 0.046, "optical_permittivity": 0.073}, "tests_of_the_structures": {"stacks": {"calculated": 10, "passed": 10}, "cells_of_the_glass": {"calculated": 6, "passed": 6}}, "definitions": "The barrier for holes is the channel's valence edge less the insulator's, and that for electrons is the insulator's conduction edge less the channel's. By our own rule, the glass's valence edge passes over one filled level for every 20 anions, which in oxides usually puts it 0.2 to 0.7 eV under the highest, and with nitrogen can put it further. Its conduction edge passes over up to as many empty levels that are spread over fewer than ten atoms.", "run_times": ["r²SCAN and HSE06 on the channel's crystal in our DFT code (4 atoms): 11 s on 16 vCPUs (Intel Xeon).", "melt and quench of the insulator on the channel with PET-MAD, 10 runs (286 atoms): 1,099 to 1,858 s each on 16 vCPUs (AMD EPYC).", "r²SCAN relaxation of the stack in our DFT code, 10 runs (376 atoms): 395 to 1,068 s each on 16 vCPUs (AMD EPYC, Intel Xeon).", "melt, quench and vibrations of the glass with PET-MAD, on its energy's gradient, 6 runs (106 atoms): 3,571 to 3,688 s each on 4 vCPUs (AMD EPYC).", "r²SCAN relaxation of the glass in our DFT code, 6 runs (106 atoms): 154 to 580 s each on 16 vCPUs (AMD EPYC).", "levels of the glass in our DFT code, once with HSE06 and twice with dielectric-dependent PBE0, 6 runs (106 atoms): 345 to 562 s each on 16 vCPUs (AMD EPYC, Intel Xeon)."]}